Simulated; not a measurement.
{"formula": "NaFe2Cl8", "space_group": "C2/m", "property": "altermagnetism and spin splitting", "method": {"name": "r²SCAN+U+rVV10 (U = 2.5 eV on Fe)", "program": "dft", "known_error": "Its classing of a given order agreed with a second analysis for all 137 antiferromagnets in our tests, so it is as sure as the calculated order and structure."}, "notes": ["In the calculated order, spins are opposed in all of the Fe–Fe pairs at 4.79 Å and in none at 5.38 Å. The real crystal's pattern can be another.", "The remaining notes are on the crystal's structure and ground state.", "In our tests on five chlorides and bromides, the gap in r²SCAN with a U was up to 1.5 eV too narrow.", "r²SCAN+U+rVV10 can choose the wrong magnetic order, or give one to a crystal that really has none."], "caution": "The crystal's structure or ground state is in some doubt; see the notes after the results.", "structure": {"cell": {"a": 10.475, "b": 9.914, "c": 6.125, "beta": 100.83}, "sites": [["Na", "2a", 0, 0, 0], ["Fe", "4i", 0.227, 0, 0.659], ["Cl", "4i", 0.2305, 0, 0.3042], ["Cl", "4i", 0.4414, 0, 0.7938], ["Cl", "8j", 0.1283, 0.177, 0.762]], "relaxed_in": "r²SCAN+U+rVV10 (U = 2.5 eV on Fe)", "starting_structure": "a calculated one from the Alexandria database"}, "values": {"is_altermagnet": false, "largest_spin_moment_within_a_sphere_μB": 3.83}, "ground_state": {"method": "r²SCAN+U+rVV10", "program": "dft", "energy_above_hull_meV_per_atom": 111, "magnetic_order": "antiferromagnetic"}, "notes_on_the_results": {"notes": ["It isn't an altermagnet, since a translation takes one spin's atoms to the other's, which makes the two spins' bands the same at every k-point. None of the orders that were searched is one.", "The remaining notes are on the crystal's structure and ground state.", "The crystal's relaxation moved far from the starting structure."]}}